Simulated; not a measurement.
{"formula": "RbSm2CuSe4", "space_group": "Cmcm", "property": "lattice thermal conductivity", "of": {"temperature_K": 300}, "method": {"name": "the phonons' Boltzmann equation with three-phonon, four-phonon and isotope scattering, and wave-like tunnelling between branches, on forces from r²SCAN+rVV10", "program": "Our DFT code, phono3py 4.13 and FourPhonon 1.3, with our own scripts for the force constants", "known_error": "In our test of r²SCAN near 300 K on 44 crystals that are bonded in three dimensions, it lay typically 13% above single crystals' measured values and 50% above polycrystals', and one in ten was off by a factor of 2."}, "notes": ["The conductivity is a mean over directions, for the perfect lattice as it is at 0 K, whether or not that survives to this temperature.", "The force constants were fitted to the forces in 86 randomly displaced supercells, with Born charges found by perturbation theory in our DFT code with r²SCAN.", "The strongest bonds set the cubic forces' share, which says little of a loosely held atom.", "The carriers' medians are weighted by the heat that each mode carries, and that of the free path needn't be the product of the other two. These medians follow whichever modes still carry the heat, so more scattering can raise them.", "Branches are counted from the lowest at each wavevector.", "The phonons' mesh has 650 wavevectors, and a listed mode's share of the heat is that of all its equivalent wavevectors together. The modes nearest Γ also stand for the longer waves that the mesh misses, so their shares, and those of the lowest frequencies, depend on the mesh.", "Tunnelling between branches is in the conductivity, and is left out of the shares of the heat and of the medians.", "The 4f levels of Sm, which scatter phonons and hold heat in a real crystal, are left out.", "An element's sites are numbered in the order in which the structure lists them.", "Wavevectors q are in the reciprocal axes of the conventional cell.", "Our tests of these vibrations against measurement had no crystal with a partly filled 4f shell in the core.", "The remaining notes are on the crystal's structure and ground state.", "Sm is calculated as trivalent, with its 4f electrons held in the core, so their moment and levels are left out. Its PAW file is pslibrary's, regenerated with an added f projector that was set by agreement with VASP.", "Sm's empty 4f level may really lie below the conduction band, and narrow the gap.", "r²SCAN+rVV10 puts Cu's and Ag's filled d levels too high, so such a compound's gap is typically 0.6 to 1.1 eV too narrow, and can close."], "structure": {"cell": {"a": 4.165, "b": 14.339, "c": 14.424}, "sites": [["Rb", "4c", 0, 0.1086, 0.25], ["Sm", "8f", 0, 0.3652, 0.0628], ["Cu", "4c", 0, 0.838, 0.25], ["Se", "4a", 0, 0, 0], ["Se", "4c", 0, 0.43, 0.25], ["Se", "8f", 0, 0.2638, 0.6132]], "relaxed_in": "r²SCAN+rVV10", "starting_structure": "a measured one from the Crystallography Open Database"}, "values": {"conductivity_W_per_m_K": 2.0, "conductivity_by_axis_W_per_m_K": {"a": 2.9, "b": 1.6, "c": 1.6}, "isotopically_pure_conductivity_W_per_m_K": 2.1, "conductivity_in_100_nm_grains_W_per_m_K": 1.5, "conductivity_by_axis_within_one_100_nm_grain_W_per_m_K": {"a": 2.3, "b": 1.0, "c": 1.1}, "frequency_below_which_heat_is_carried_in_100_nm_grains_cm-1": {"50%": 43, "90%": 97}, "percent_of_heat_by_the_lowest_three_branches_in_100_nm_grains": 53, "lattice_thermal_diffusivity_mm2_per_s": 1.4, "isochoric_heat_capacity_MJ_per_m3_K": 1.49, "heat_carriers": {"median_free_path_nm": 32, "median_speed_km_per_s": 1.8, "median_lifetime_ps": 16, "percent_of_heat_capacity_that_carries_half_the_heat": 1.0}, "frequency_below_which_heat_is_carried_cm-1": {"50%": 35, "90%": 82}, "percent_of_heat_by_frequency_cm-1": {"0 to 20": 21, "20 to 40": 36, "40 to 60": 23, "60 to 80": 9, "80 to 100": 4, "100 to 120": 2, "over 120": 4}, "percent_of_heat_by_branch": {"1": 23, "2": 22, "3": 18, "4": 8, "5": 7, "6": 2, "7 to 48": 20}, "modes_that_carry_the_most_heat": [{"branch": 3, "at": "q = (0, 1/5, 0)", "equivalent_wavevectors": 2, "frequency_cm-1": 16, "speed_km_per_s": 3.4, "lifetime_ps": 120, "percent_of_heat": 3.6}, {"branch": 3, "at": "q = (0, 0, 1/5)", "equivalent_wavevectors": 2, "frequency_cm-1": 18, "speed_km_per_s": 3.6, "lifetime_ps": 74, "percent_of_heat": 2.5}, {"branch": 3, "at": "q = (0, 1/5, 1/5)", "equivalent_wavevectors": 4, "frequency_cm-1": 23, "speed_km_per_s": 3.3, "lifetime_ps": 44, "percent_of_heat": 2.2}, {"branch": 2, "at": "q = (1/13, 1/5, 0)", "equivalent_wavevectors": 4, "frequency_cm-1": 16, "speed_km_per_s": 2.1, "lifetime_ps": 79, "percent_of_heat": 1.9}, {"branch": 2, "at": "q = (1/13, 1/5, 1/5)", "equivalent_wavevectors": 8, "frequency_cm-1": 20, "speed_km_per_s": 2.2, "lifetime_ps": 41, "percent_of_heat": 1.9}, {"branch": 1, "at": "q = (0, 1/5, 1/5)", "equivalent_wavevectors": 4, "frequency_cm-1": 12, "speed_km_per_s": 1.8, "lifetime_ps": 110, "percent_of_heat": 1.7}, {"branch": 2, "at": "q = (1/13, 0, 1/5)", "equivalent_wavevectors": 4, "frequency_cm-1": 18, "speed_km_per_s": 2.3, "lifetime_ps": 61, "percent_of_heat": 1.7}, {"branch": 3, "at": "q = (1/13, 0, 0)", "equivalent_wavevectors": 2, "frequency_cm-1": 25, "speed_km_per_s": 4.0, "lifetime_ps": 29, "percent_of_heat": 1.7}], "heat_capacity_weighted_anharmonic_linewidth_percent_of_frequency": 2.1, "cubic_forces_at_classical_thermal_displacements_percent_of_harmonic": 21, "four_phonon_percent_of_heat_carrying_phonons_scattering": 14, "tunnelling_percent_of_conductivity": 8}, "ground_state": {"method": "r²SCAN+rVV10", "program": "our DFT code", "energy_above_hull_meV_per_atom": 0, "magnetic_order_without_4f_moments": "none"}, "notes_on_the_results": {"notes": ["The conductivity would be 19% higher without four-phonon scattering, and 1% lower in the relaxation-time approximation.", "Our own correction for the longest sound waves, which phono3py's mesh samples poorly, gives 10% of the conductivity.", "The grains' walls are taken to scatter every phonon. The conductivity in grains includes 0.16 W/(m K) of tunnelling, which was calculated again with the walls' scattering added to the modes' widths. The values by axis within one grain include tunnelling.", "Tunnelling isn't calculated again for the mean values without four-phonon scattering and with one isotope of each element, but is held at 0.16 W/(m K).", "By the fitted force constants, the lowest optical mode at Γ is 28 cm⁻¹, with 43% of its kinetic energy on Se (20% on Se3 and 20% on Se1), 42% on Sm and 14% on Rb; and the lowest mode of the waves that double the cell, at q = (0, 0, 1/2), is 20 cm⁻¹, moving the atoms mostly along b, with 42% of its kinetic energy on Sm and 41% on Se (20% on Se3 and 13% on Se1). Under 40 cm⁻¹ the fit can be off by tens of cm⁻¹, and can hide a weak instability. A mode can be low because its atoms are heavy, so these shares needn't show which atom is held most loosely.", "A separate calculation of its harmonic spectrum, by frozen waves, found no imaginary mode at its own wavevectors."]}, "run_times": {"this_property": ["Drawing of randomly displaced supercells: 2 s on 4 vCPUs (AMD EPYC).", "Our DFT code, r²SCAN+rVV10 single point, 90 runs: from 14 s (48 atoms, 4 k-points) to 87 s (80 atoms, 12 k-points) on 16 vCPUs (AMD EPYC), summing to 46 min.", "Our DFT code, r²SCAN DFPT permittivity and Born charges with their ground state (16 atoms, 80 k-points, 384-point k-mesh for the field's response in a reduced basis): 12 min on 16 vCPUs (AMD EPYC).", "phono3py and FourPhonon, phonon Boltzmann transport with three-phonon scattering and randomly sampled four-phonon processes, after a fit of force constants to given forces (16 atoms, 650 three-phonon q-points): 4.5 min on 16 vCPUs (AMD EPYC).", "Together these used 16 vCPU-hours."]}}